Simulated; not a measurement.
{"formula": "C20H34N4O18U2", "space_group": "P-1", "property": "magnetic ground state among collinear orders", "method": {"name": "r²SCAN+rVV10", "program": "dft", "known_error": "On compounds of Ce, Yb and the actinides in our tests, it told rightly whether a magnet has a net moment or is an antiferromagnet in 29 of 41, and gave moments to 30 of 43 that have no magnetic order."}, "notes": ["The values leave out spin–orbit coupling.", "The gap in r²SCAN+rVV10 is typically 20 to 30% too narrow, by our tests.", "With spin–orbit coupling a gap in r²SCAN+rVV10 is usually too narrow, so it needn't be nearer the real one than the gap without."], "caution": "Some of these results are doubtful; see the notes after them.", "structure": {"cell": {"a": 8.542, "b": 8.451, "c": 10.515, "alpha": 72.65, "beta": 77.18, "gamma": 81.11}, "sites": [["N", "2i", 0.071, 0.1543, 0.1467], ["N", "2i", 0.2129, 0.0063, 0.7588], ["H", "2i", 0.0245, 0.1177, 0.3583], ["H", "2i", 0.0536, 0.2404, 0.8801], ["H", "2i", 0.0757, 0.6244, 0.8264], ["H", "2i", 0.0697, 0.6405, 0.5015], ["H", "2i", 0.1015, 0.0642, 0.7388], ["H", "2i", 0.1059, 0.7017, 0.9569], ["H", "2i", 0.1508, 0.9408, 0.972], ["H", "2i", 0.1961, 0.3599, 0.0224], ["H", "2i", 0.2009, 0.2111, 0.2768], ["H", "2i", 0.2137, 0.8387, 0.6504], ["H", "2i", 0.2527, 0.2893, 0.8164], ["H", "2i", 0.2308, 0.7117, 0.4921], ["H", "2i", 0.3122, 0.1658, 0.0552], ["H", "2i", 0.3354, 0.7679, 0.7746], ["H", "2i", 0.3522, -0.0143, 0.905], ["H", "2i", 0.4037, 0.165, 0.6789], ["H", "2i", 0.4146, 0.0062, 0.5994], ["U", "2i", 0.3164, 0.5627, 0.2821], ["C", "2i", 0.0809, 0.7396, 0.8539], ["C", "2i", 0.1267, 0.1175, 0.2747], ["C", "2i", 0.1774, 0.2042, 0.8977], ["C", "2i", 0.1952, 0.2263, 0.0321], ["C", "2i", 0.2186, 0.9476, 0.3166], ["C", "2i", 0.2182, 0.8294, 0.755], ["C", "2i", 0.2274, 0.0257, 0.8926], ["C", "2i", 0.2452, 0.2185, 0.5378], ["C", "2i", 0.3326, 0.0962, 0.6435], ["C", "2i", 0.4871, 0.5932, 0.9656], ["O", "2i", 0.0957, 0.2322, 0.5608], ["O", "2i", 0.1293, 0.5285, 0.2513], ["O", "2i", 0.1856, 0.6063, 0.5004], ["O", "2i", 0.2352, 0.8494, 0.2417], ["O", "2i", 0.2678, 0.911, 0.4261], ["O", "2i", 0.3383, 0.2988, 0.435], ["O", "2i", 0.408, 0.6823, 0.0385], ["O", "2i", 0.453, 0.3596, 0.1579], ["O", "2i", 0.4948, 0.4016, 0.6915]], "relaxed_in": "r²SCAN+rVV10", "starting_structure": "a measured one from the Crystallography Open Database"}, "values": {"magnetic_order": "none", "kind_of_order_is_decided_in_this_method": true, "net_moment_μB_per_formula_unit": 0.0}, "ground_state": {"method": "r²SCAN+rVV10", "program": "dft", "energy_above_hull_meV_per_atom": 159}, "notes_on_the_results": {"notes": ["No moments survive from a start with parallel spins.", "The ground state's band edges weren't searched for again with spin–orbit coupling, so its gap with that may be too wide."]}}